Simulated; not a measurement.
{"formula": "Y4Co3Ga", "space_group": "Pmm2", "property": "magnetic moments under pressure", "method": {"name": "r²SCAN, from cells of slightly less and more volume with the shape and atoms relaxed, at 0 K", "program": "dft", "known_error": "In our tests of r²SCAN on three strongly magnetic metals, the net moment's fall with pressure was within 12% of the measured one in two of them, but three times too small in YFe₂, and in 29 crystals whose d ln m/d ln V was 1 or more, another meta-GGA found no magnetic order in half, and typically differed by a factor of two in the rest."}, "notes": ["The remaining notes are on the crystal's structure and ground state.", "r²SCAN puts the magnetic metals Cr, Fe and Co too low in energy beside many of their compounds, so one that has been made can seem unstable, most of all where that element is among its competing phases.", "r²SCAN can give a metal moments that are too large, or that the real one lacks, and can choose the wrong order."], "caution": "The crystal's structure or ground state is in some doubt; see the notes after the results.", "values": {"log_moment_slope_with_log_volume": 1.48, "hydrostatic_bulk_modulus_GPa": 61.6}, "structure": {"cell": {"a": 3.986, "b": 4.068, "c": 10.677}, "sites": [["Y", "1a", 0, 0, 0], ["Y", "1b", 0, 0.5, 0.2889], ["Y", "1c", 0.5, 0, 0.5019], ["Y", "1d", 0.5, 0.5, 0.7786], ["Co", "1a", 0, 0, 0.69], ["Co", "1b", 0, 0.5, 0.5946], ["Co", "1c", 0.5, 0, 0.2126], ["Ga", "1d", 0.5, 0.5, 0.0753]], "relaxed_in": "r²SCAN", "starting_structure": "a calculated one from the Alexandria database"}, "ground_state": {"method": "r²SCAN", "program": "dft", "energy_above_hull_meV_per_atom": 82, "magnetic_order": "ferrimagnetic", "kind_of_order_is_decided_in_this_method": false}, "notes_on_the_results": {"notes": ["With 2% less and more volume (steps of 0.02 in ln V), and the shape and atoms relaxed, in the same magnetic order, the pressure changes by +1.31 and −1.16 GPa, which is a bulk modulus of 61.6 GPa. Each 1% of volume changes a by 0.16%, b by 0.30% and c by 0.54%.", "The integral of the spin density's size, which is 0.83 μB per atom, changes by −3.01% when squeezed and by +2.93% when stretched, so d ln m/d ln V is 1.48. The net moment changes by +0.009 and −0.001 μB per formula unit.", "The remaining notes are on the crystal's structure and ground state.", "The magnetic order is undecided, since the lowest states are too close to rank with confidence."]}, "run_times": {"this_property": ["r²SCAN relaxation in a fixed cell, 8 runs (8 atoms, 486 k-points, spin-polarised): from 35 s (2 steps) to 80 s (4 steps) on 16 vCPUs (AMD EPYC), summing to 7.8 min."]}}